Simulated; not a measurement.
{"formula": "HfZrPt4Al2", "space_group": "P-6m2", "property": "relaxed structure and formation energy", "method": {"name": "r²SCAN", "program": "dft", "known_error": "On alloys and other crystals with few anions or none in our tests, it missed measured formation enthalpies by 0.05 eV per atom and volumes by 1.5% on average. Its competing phases and elements may have used any of our builds. Put on one zero, their energies agreed within 0.13 meV per atom in nine of ten, but about one magnetic run in fifty ended in another state."}, "notes": ["A learned potential took the relaxation's first steps, and DFT finished it. No distortion of lower symmetry was looked for, except any that an order of spins or orbitals brings, so the crystal may be unstable against one.", "The values with spin–orbit coupling rest on a further run, with no atom moved. All the others leave it out.", "The hull is built from a list of measured and predicted phases of these elements, in the same method. Most of those were relaxed by a learned potential and then loosely by DFT, which in a few left the potential's cell as it was.", "In our tests the cohesive energies of 22 transition metals missed by 0.4 eV per atom on average, and a compound carries its elements' errors in proportion.", "The states at the Fermi level are averaged over about 0.1 eV.", "A label such as Pt1 counts that element's sites, in the structure's order.", "The formation energy is relative to hcp Hf, ω-Zr (lower in r²SCAN than its usual form), fcc Pt and fcc Al.", "Our list of phases has no other structure of this formula, so none was compared."], "structure": {"cell": {"a": 4.264, "c": 8.659}, "sites": [["Hf", "1a", 0, 0, 0], ["Zr", "1d", "1/3", "2/3", 0.5], ["Pt", "2g", 0, 0, 0.3361], ["Pt", "2h", "1/3", "2/3", 0.1616], ["Al", "2i", "2/3", "1/3", 0.2494]], "relaxed_in": "r²SCAN", "before_relaxation": {"source": "a calculated one from the Open Quantum Materials Database", "space_group": "P-6m2", "cell": {"a": 4.289, "c": 8.689}, "sites": [["Hf", "1a", 0, 0, 0], ["Zr", "1d", "1/3", "2/3", 0.5], ["Pt", "2g", 0, 0, 0.3357], ["Pt", "2h", "1/3", "2/3", 0.1612], ["Al", "2i", "2/3", "1/3", 0.2498]]}}, "values": {"formation_energy_eV_per_atom": -1.235, "energy_above_hull_meV_per_atom": 0, "cohesive_energy_eV_per_atom": 6.48, "band_gap_eV": 0.0, "states_at_fermi_level_per_eV_per_atom": 0.48, "unenhanced_sommerfeld_coefficient_mJ_per_K2_per_mol_of_atoms": 1.13, "density_g_per_cm3": 13.45, "volume_Å3_per_atom": 17.04, "magnetic_order": "none", "formation_energy_with_spin_orbit_eV_per_atom": -1.226, "band_gap_with_spin_orbit_eV": 0.0, "states_at_fermi_level_with_spin_orbit_per_eV_per_atom": 0.45, "dimensions_of_bonding": 3, "is_polar": false, "nearest_neighbours_Å": {"Pt–Al": 2.57, "Hf–Pt": 2.83, "Zr–Pt": 2.84}, "neighbours": {"Hf": "8 Pt (6 at 2.83 and 2 at 2.91 Å) and 6 Al at 3.27 Å", "Zr": "8 Pt (6 at 2.84 and 2 at 2.93 Å) and 6 Al at 3.28 Å", "Pt1": "3 Al at 2.57 Å, 4 Pt (1 at 2.84 and 3 at 2.89 Å), 3 Zr at 2.84 Å and 1 Hf at 2.91 Å", "Pt2": "3 Al at 2.58 Å, 4 Pt (1 at 2.80 and 3 at 2.89 Å), 3 Hf at 2.83 Å and 1 Zr at 2.93 Å", "Al": "6 Pt (3 at 2.57 and 3 at 2.58 Å), 3 Hf at 3.27 Å and 3 Zr at 3.28 Å"}, "lowest_mixture_of_other_formulas": [{"formula": "Pt2HfAl", "space_group": "P6_3/mmc", "share_of_atoms": 0.5, "formation_energy_eV_per_atom": -1.233, "structure_is_from": "our own calculations"}, {"formula": "Pt2ZrAl", "space_group": "P6_3/mmc", "share_of_atoms": 0.5, "formation_energy_eV_per_atom": -1.237, "structure_is_from": "our own calculations"}], "energy_above_that_mixture_meV_per_atom": 0}, "notes_on_the_results": {"notes": ["The relaxed crystal is itself among the listed phases, one from OQMD.", "No lower state came from starting with parallel spins."]}, "run_times": {"relaxation_and_ground_state": ["The learned potential PET-MAD, first guess at the structure, which DFT may not use (8 atoms): 12 s on 4 vCPUs (Intel Xeon).", "r²SCAN single point, 5 runs (8 atoms): from 10 s (256 k-points, light settings) to 21 s (864 k-points) on 4 vCPUs (AMD EPYC), summing to 78 s.", "r²SCAN relaxation (8 atoms, 405 k-points, 5 steps): 22 s on 4 vCPUs (AMD EPYC).", "r²SCAN single point with band energies (8 atoms, 405 k-points, bands at 158 k-points): 27 s on 4 vCPUs (AMD EPYC).", "r²SCAN single point with density of states (8 atoms, 196 k-points, 1,568-point k-mesh for the density of states): 20 s on 4 vCPUs (AMD EPYC).", "r²SCAN+SOC single point with density of states (8 atoms, 196 k-points, 1,568-point k-mesh for the density of states): 24 s on 16 vCPUs (AMD EPYC).", "Together these used 17 vCPU-minutes."]}}